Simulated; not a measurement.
{"formula": "AlAs", "space_group": "F-43m", "property": "relaxed structure and ground state", "method": {"name": "RPBE", "program": "dft", "in_general": "The crystal is relaxed with density functional theory in a plane-wave PAW code, using RPBE, a GGA functional, with spin. DFT starts from a learned potential's guess (PET-MAD or PET-OMat) where that lies near the starting structure, and from the starting structure too where the guess goes far. A few collinear magnetic orders are tried wherever a moment survives, and the relaxation keeps the starting symmetry unless such an order lowers it. All this is at 0 K, for perfectly ordered crystals, without zero-point energy, spin–orbit coupling, a Hubbard U or long-range dispersion forces."}, "structure": {"cell": {"a": 5.772}, "sites": [["Al", "4a", 0, 0, 0], ["As", "4c", 0.25, 0.25, 0.25]], "relaxed_in": "RPBE", "starting_structure": "a measured one from the Crystallography Open Database", "before_relaxation": {"space_group": "F-43m", "cell": {"a": 5.661}, "sites": [["Al", "4a", 0, 0, 0], ["As", "4c", 0.25, 0.25, 0.25]]}}, "values": {"volume_Å3_per_atom": 24.04, "density_g_per_cm3": 3.52, "formation_energy_eV_per_atom": -0.462, "band_gap_eV": 1.62, "least_direct_gap_eV": 1.73, "magnetic_order": "none"}, "measured": ["Measured at an unlisted temperature: a = 5.661 Å (Leszczynski et al., Crystal Research and Technology 27, 97, 1992; COD 1540257). The relaxed volume is 6.0% larger."], "notes_on_the_results": {"notes": ["Relaxed AlAs: space group F-43m, 2 atoms in the primitive cell, 24.04 Å³ per atom, 3.52 g/cm³", "Neighbours: Al has 4 As at 2.50 Å [AlAs₄ tetrahedron]. As has 4 Al at 2.50 Å.", "Formation energy: −0.462 eV per atom, from fcc Al (space group Fm-3m) and grey As (space group R-3m).", "Magnetism: no moments survive from a start with parallel spins.", "Band gap (RPBE): 1.62 eV, indirect, from Γ to X. The least direct gap is 1.73 eV, at Γ."]}, "run_times": {"this_calculation": ["RPBE single point, 2 runs (2 atoms): 1 s (6×6×6 k-mesh, spin-polarised) and 1 s (9×9×9 k-mesh) on 4 vCPUs (Intel Xeon).", "RPBE relaxation (2 atoms, 6×6×6 k-mesh, 5 steps): 2 s on 4 vCPUs (Intel Xeon).", "RPBE single point with band energies, 4 runs (2 atoms, 6×6×6 k-mesh): from 1 s (bands at 52 k-points) to 1 s (bands at 11 k-points) on 4 vCPUs (Intel Xeon), summing to 4 s.", "Together these used 32 vCPU-seconds."]}}